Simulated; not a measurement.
{"formula": "Ti6Ir7Al16", "space_group": "Fm-3m", "property": "surface energy and work function", "of": {"face": "(1 1 0)", "terminations": ["TiAl2 (out of Ti2Al2), with 2 Al at 0.51 Å beneath it as cut", "Ti (out of Ti2Al2), with Ti2Ir3Al8 at 1.52 Å, Ti2Al2 at 3.06 Å and 2 Al at 3.57 Å beneath it as cut"]}, "method": {"name": "r²SCAN on a slab", "program": "dft", "known_error": "In our r²SCAN tests, work functions were 0.2 eV too low on average and up to 0.7 (37 faces of 16 crystals), and five elements' mean surface energies within 21% of measurement; compounds' are untested."}, "notes": ["The surface stress is rough: in our test on one face of a metal, it went from 0.8 to 1.9 N/m with the mesh and the thickness.", "The cut shares one plane's atoms unevenly between the two sides, and a face that ends in a whole plane can have very different values.", "The cut breaks 17.4 Al–Al (2.75 to 3.13 Å), 15.5 Ti–Al (2.71 to 3.19 Å), 13.6 Ir–Al (2.47 to 2.65 Å), 9.7 Ti–Ir (3.14 Å) and 3.9 Ti–Ti (3.03 Å) bonds per nm², for the two new faces together.", "The slab's two sides differ, so its energy and stress are their means, and any pair of numbers is in the order of the terminations.", "The slab is bare and stoichiometric. A learned potential (PET-OMat) chose its cut and starting positions, from which r²SCAN relaxed it, with its middle held. A reconstruction may have been missed, and no other thickness was tried.", "The values leave out spin–orbit coupling."], "caution": "Some of these results are doubtful; see the notes after them.", "values": {"mean_surface_energy_J_per_m2": 1.92, "work_function_eV": [4.56, 4.53], "mean_tensile_surface_stress_averaged_over_directions_N_per_m": 2.2, "outer_atoms_move_out_from_slab_middle_A": [{"Ti": -0.67, "Al": 0.06}, {"Ti": -1.05}]}, "structure": {"cell": {"a": 12.08}, "sites": [["Ti", "24e", 0.3226, 0, 0], ["Ir", "4a", 0, 0, 0], ["Ir", "24d", 0, 0.25, 0.25], ["Al", "32f", 0.1203, 0.1203, 0.1203], ["Al", "32f", 0.3417, 0.3417, 0.3417]], "relaxed_in": "r²SCAN", "starting_structure": "a calculated one from the Materials Project", "slab": {"atoms": 87, "thickness_A": 12.8, "surface_cell": {"a": 8.54, "b": 12.08, "gamma": 90.0}}}, "ground_state": {"method": "r²SCAN", "program": "dft", "energy_above_hull_meV_per_atom": 33, "magnetic_order": "none"}, "notes_on_the_results": {"notes": ["Relaxing forms new Ti–Ti bonds of 2.85 Å in place of severed ones.", "It moves Ti atoms by up to 1.8 Å, so the values are of a face that has rearranged, and may no longer end as it was cut.", "Another cut of this face gives 1.95 J/m², as the mean of its two sides."]}, "run_times": {"this_property": ["The learned potential PET-OMat, first guess at the structure, which DFT may not use (29 atoms): 10 s on 4 vCPUs (AMD EPYC).", "The learned potential PET-OMat, screening and relaxations of candidate slabs, 4 runs: from 80 s (at most 112 atoms, 1 face) to 3.8 min (at most 200 atoms, 3 faces) on 16 vCPUs (AMD EPYC), summing to 9.0 min.", "r²SCAN relaxation in a fixed cell, 5 runs (cell with vacuum): from 51 s (58 atoms, 25 k-points, 6 steps) to 3.2 min (87 atoms, 15 k-points, 9 steps) on 16 vCPUs (AMD EPYC), summing to 8.0 min.", "r²SCAN single point, 8 runs: from 49 s (29 atoms, 490 k-points) to 2.9 min (87 atoms, 35 k-points, cell with vacuum) on 16 vCPUs (AMD EPYC), summing to 11 min.", "Together these used 7.4 vCPU-hours.", "These runs were for 5 cuts of its faces together."]}}